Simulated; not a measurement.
{"formula": "Hf2Cu", "space_group": "I4/mmm", "property": "phonon-limited electrical resistivity", "method": {"name": "Harmonic phonons and their coupling to the electrons by linear response in PBEsol, with spin–orbit coupling, and then the Boltzmann equation, whose result our own script scales to the converged plasma energy", "program": "dft", "known_error": "In our tests on 16 heavy metals it gave 0.6 to 1.3 times the measured resistivities, and typically 0.85 times."}, "notes": ["The mesh of phonons stands for a supercell 11 Å wide. The electrons' smearing of 0.4 eV, with which the phonons were calculated, can hide a weak charge-density wave. For the sums over the Fermi surface, the phonons and their coupling were interpolated onto a much denser mesh.", "The resistivity that is given without an axis is the inverse of the conductivity's mean over directions, the mean free path is a mean too, and the plasma energy a root mean square.", "In our tests on 19 superconductors, which were without spin–orbit coupling, λ in PBEsol missed the value inferred from experiment by a factor of 1.4 on average.", "It's in PBEsol since the DFT code's linear response in r²SCAN doesn't take spin–orbit coupling."], "caution": "Some of these results are doubtful; see the notes after them.", "values": {"resistivity_300K_microohm_cm": 29, "resistivity_by_axis_300K_microohm_cm": {"a": 25, "c": 42}, "resistivity_rise_300K_percent_per_K": 0.35, "resistivity_77K_microohm_cm": 5.6, "resistivity_of_8nm_wire_along_best_of_three_axes_300K_microohm_cm": 43, "current_weighted_mean_free_path_300K_nm": 7.4, "drude_lifetime_300K_fs": 14, "electronic_thermal_conductivity_by_wiedemann_franz_300K_W_per_m_K": 25, "plasma_energy_eV": 3.4, "plasma_energy_by_axis_eV": {"a": 3.7, "c": 2.8}, "root_mean_square_fermi_speed_1e6_m_per_s": 0.42, "states_of_both_spins_at_fermi_level_per_eV_per_atom": 0.46, "electron_phonon_coupling_lambda": 0.29, "transport_electron_phonon_coupling": 0.31, "phonon_energy_below_which_half_of_the_transport_coupling_lies_meV": 12, "phonon_energy_below_which_half_of_the_resistivity_at_77K_lies_meV": 11}, "structure": {"cell": {"a": 3.159, "c": 11.143}, "sites": [["Hf", "4e", 0, 0, 0.344], ["Cu", "2a", 0, 0, 0]], "relaxed_in": "r²SCAN", "starting_structure": "a measured one from the Crystallography Open Database"}, "ground_state": {"method": "r²SCAN", "program": "dft", "energy_above_hull_meV_per_atom": 0, "magnetic_order": "none"}, "notes_on_the_results": {"notes": ["The values aren't for the structure given, but for the one to which it relaxes again in PBEsol without spin–orbit coupling, where its volume is 2.5% smaller.", "In μΩ cm, the resistivity is 1207 times the transport coupling, λ_tr, over the square of the plasma energy in eV, times 0.98 for how fully 300 K excites the phonons, and times 0.95 for the rest: the current favours the states that scatter least, and the bands change within kT of the Fermi level. The rise with temperature and the value at 77 K are by Ziman's formula, which at 77 K lay 10 to 80% above the full Boltzmann equation in our tests.", "The wire is a square one along a, the best of three directions at right angles, whose walls scatter every electron diffusely. Wires in other directions may differ: in our two tests on cubic metals, they gave up to 7% more in NiAl, and about twice as much in ReO₃.", "The mean free path isn't scaled to the converged plasma energy, and its convergence with the mesh for the Fermi surface wasn't checked. With an eighth of the points on the mesh for the Fermi surface, the resistivity comes out 1% lower, and changes by up to 4% along single directions, and the wire's differs by 8%. The full mesh's density of states is within 3% of the converged one. The phonons' own mesh wasn't refined. The phonons were calculated directly at none of the wavevectors that would double the primitive cell, so an instability there could be missed."]}, "run_times": {"this_property": ["PBEsol single point (3 atoms, 147 k-points): 5 s on 4 vCPUs (AMD EPYC).", "PBEsol relaxation, 2 runs (3 atoms, 5 steps): 11 s (800 k-points) and 32 s (3,888 k-points) on 4 vCPUs (AMD EPYC).", "PBEsol+SOC DFPT electron–phonon coupling with its ground state, Boltzmann resistivity and Eliashberg equations (3 atoms, 675 k-points, 25-point q-mesh, 12,800-point fine k- and q-mesh): 4.0 h on 60 vCPUs (Intel Xeon).", "Together these used 238 vCPU-hours."]}}